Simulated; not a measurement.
{"film": "amorphous In–Ga oxide (In:Ga = 1:5)", "defect": "one added H", "series": "Added H atoms in amorphous In–Ga oxide (In:Ga = 1:5), from site to site", "method": "Plane-wave PAW DFT in our DFT code, at the one k-point (¼, ¼, ¼) and at the film's own fixed lattice. r²SCAN found the structures, with the middle of a smooth cutoff at 330 eV in the searches and then at 540 eV. HSE06, DD-PBE0 and HISS are single points at those structures, at 510 eV. DD-PBE0 has 1/ε∞ = 0.298 of exact exchange, by the film's calculated ε∞, and HISS is a double range-separated hybrid. An even number of electrons was relaxed without spin, and then tested for a lower magnetic state in r²SCAN, but in the hybrids only at saddles with a narrow gap. \"HSE06, relaxed\" is no single point, but has each structure converged again in HSE06. At each charge DFT relaxed starting structures about the site, and for a full shell that stayed there a learned potential proposed more. The lowest form at the site was taken, which needn't be the lowest in the cell. Where hops were searched, it then settled, step by step, into any lower minimum that it reaches with its electrons kept, either over less than 0.2 eV or, if that minimum is no hop away, by a way no higher than its lowest hop. Values are for the settled form unless they say otherwise. H was searched throughout one sphere, of radius 3.5 Å about an O, so its forms lie at different places. At +1 it's a hydroxyl. At −1 it was searched as H⁻ on metal, and separately as a hydroxyl beside two electrons that metals trap within 4.2 Å of the H, and a level takes the lower of those in each method unless it says otherwise. That second search mostly began by drawing two metals together as the O between them made way. It had no learned potential, hops or settling, so how fast its form arises is unknown, and charge 0 wasn't started from it. A hop moves an O or H by over 1.5 Å to another site, or changes what an H is bonded to. It keeps any trapped electrons at every minimum and saddle on its way, and in r²SCAN has a barrier back of at least 0.15 eV. Its barrier is r²SCAN's highest saddle over the start, with no zero-point energy or correction for images. Where it has several, those within 0.1 eV of that one were tested too, and some lower ones, as where its prefactor is large. Its rate adds the waiting time over any of them that lengthens the wait by a quarter or more in some method. An untested one may still be the slowest. A rate is along that one way, and counts no time in any minimum but the start. A hop's end may fall further. A single hop may be undone, so these aren't the activation energies of diffusion. Climbing-image nudged elastic bands (NEBs) ran towards the likeliest neighbouring minima. A saddle was sought at each hump, and any that converged was relaxed down both sides, until saddles, or NEBs with no hump, joined the two ends, or a few rounds had run. The lowest hops found are given, with each sort of end in turn. Rates are from harmonic transition-state theory with quantum modes and no thermal expansion, times Skodje and Truhlar's tunnelling factor for a parabolic barrier. A prefactor is one saddle's rate divided by exp(−barrier/kT), so it includes the zero-point energy, which the barrier leaves out. Every method's rate has r²SCAN's prefactor, in which any other mode within 15 cm⁻¹ of zero counts as 15. The modes are the whole cell's, at the lower cutoff. Structures and charges are r²SCAN's. In, Ga and Zn count as bonded to O within 2.65, 2.35 and 2.5 Å, and to H within 2.45, 2.2 and 2.25. A bond to O is broken or made if it passes that by 0.15 Å on both sides. Coordinates are in Å from the O, the vacant site, the H or the middle of two H.", "film's_making": "The film is modelled by 8 cubic, periodic and stoichiometric cells of 180 atoms, with no surface and no hydrogen of their own. A learned potential cooled each from a melt, at 10 K/ps from 1,900 to 700 K, at no pressure. r²SCAN relaxed the cells to zero pressure, though a cube keeps a shear stress of about 1 GPa, and aged them: it put a vacancy (neutral, and +2) or a proton at each O, or a hydride beside each metal atom, relaxed, undid that and relaxed again, and kept any form that was over 0.04 eV lower with no O–O or metal–metal bond. A wider search can still find lower ones. A sputtered or ALD film isn't made so, and its structure may differ.", "known_errors": "At 34 sites r²SCAN's search was repeated with twice the effort and another seed. Of their 50 lowest barriers, 37 stayed within 0.05 eV. The rest moved by a median of 24%, and three several-fold, mostly as the defect began in another form. At the full cutoff and with opposite finite differences, 12 hops' r²SCAN prefactors moved by 0.08 of a decade (root mean square; 20%), but the harmonic approximation itself wasn't tested. Converged again in cells eight times as large, in r²SCAN at the lower cutoff, 61 barriers moved by 0.10 eV (root mean square; 12% of their mean), and most where the defect rearranges the film widely. Nine more had saddles whose filled level lay over r²SCAN's conduction edge or within 0.3 eV of it, and at least four of those ionised. Even with their electrons kept at the defect, the nine fell by 25% on average (17% in HSE06 at those structures), and two by over 75%. At the same structures, 31 r²SCAN barriers differed in VASP by 0.05 eV (root mean square; 6%). Against the RPA at the same structures, 36 barriers of defects with H were on average 12% lower in r²SCAN, and 7 to 8% in HSE06 and DD-PBE0, while HISS's scattered by 12%. For 24 of bare vacancies, the root mean square difference was 5% in HSE06 and DD-PBE0, 10% in r²SCAN and 14% in HISS. ", "lab_check": "We found no measurement of single hops in a film, or of H⁻'s, so only H⁺'s long-range diffusion was tested. For H⁺ in crystalline In₂O₃, HSE06's diffusivity at 450 °C was 6 times the measured one, within our bar of 30 times, but its activation energy was 44% (0.21 eV) too high, which misses our bar of 25%. In amorphous InGaZnO₄, HSE06's diffusivity (a geometric mean of eight cells) was off from four measured ones by a factor of 12 (from the logarithms' root mean square), within the bar of 30, being about 12 times too low at 100 °C and 19 times too high at 400. Its activation energy was 54% (0.44 eV) over the slope through those four, which misses the bar of 25%, and the other methods' were 46 to 68% over. The search was widened after the first comparison, in which HSE06 had a factor of 14 and 61%. The four are from one study, by way of a later paper's figure, of films rich in H whose ratio we took to be 1:1:1, and don't lie on one line: deuterium's slope up to 200 °C is 0.89 eV, and H's from 300 °C is 1.29. In crystalline ZnO, where we set no bar as measured slopes disagree, HSE06's diffusivity at 300 °C was about 85 times two measured ones, which traps may lower. Models of films' anneals and transistors' drift that were built on like calculations have missed their tests against measurements.", "cell": {"atoms": "In12 Ga60 O108", "side_Å": 13.06, "film's_density_g/cm³": 5.5}, "site": "cell 3, site 167, an O that was chosen at random, apart from its cell's others", "charges": [{"charge": "+1", "start": {"hydrogen_is": "a hydroxyl", "hydrogen": [{"nearest_O_Å": 0.972, "next_O_Å": 1.96, "between_those_O_Å": 2.86, "nearest_O's_metals": "Ga at 1.87 Å (4 O), Ga at 2.06 Å (5 O)", "Bader_charge_e": 0.6}]}, "search": "19 relaxations at neighbouring places, 53 NEBs and 58 saddles", "hops": [{"hop": "the proton moves to another O", "saddles_on_the_way": 7, "H_moves_Å": [3.01], "film's_change": {"furthest_move": "O by 1.84 Å", "move_over_0.5_Å": "5 O and 9 Ga", "bonds_broken": "1 In–O and 8 Ga–O", "bonds_made": "6 Ga–O"}, "saddle": {"its_unstable_mode_moves_most": "H", "hydrogen": [{"nearest_O_Å": 0.998, "next_O_Å": 1.83, "between_those_O_Å": 2.74, "nearest_O's_metals": "Ga at 1.85 Å (4 O), Ga at 1.86 Å (4 O)", "Bader_charge_e": 0.66}], "atoms_within_3.5_Å_of_the_moving_H_xyz": "H 0.00 0.00 0.00; O 0.02 0.46 0.89; O 0.76 -1.09 -1.25; O -1.75 0.40 -1.11; Ga 0.66 -0.75 2.15; Ga -1.61 1.23 1.32; Ga 2.08 0.06 -1.81; Ga -0.90 1.33 -2.40; O 0.92 1.57 -2.26; Ga 1.34 -2.60 -0.45; O 1.70 -2.03 1.38; Ga -2.46 -1.20 -1.59; O -0.83 -1.90 2.44; O 3.06 0.85 -0.51; O -2.57 -2.06 -0.02", "imaginary_wavenumber_cm⁻¹": 22}, "end": {"hydrogen_is": "a hydroxyl", "hydrogen": [{"nearest_O_Å": 1.034, "next_O_Å": 1.55, "between_those_O_Å": 2.57, "nearest_O's_metals": "Ga at 1.85 Å (4 O), Ga at 1.86 Å (4 O)", "Bader_charge_e": 0.64}]}, "end_over_the_start_eV": {"r²SCAN": 0.53, "HSE06": 0.49, "DD-PBE0": 0.47, "HISS": 0.46, "HSE06, relaxed": 0.49}, "barrier_eV": {"r²SCAN": 0.78, "HSE06": 0.76, "DD-PBE0": 0.75, "HISS": 0.75, "HSE06, relaxed": 0.77}, "barrier's_range_across_methods": {"eV": 0.04, "percent_of_their_mean": 5}, "zero-point_change_eV": 0.01, "other_saddles_that_slow_it": [{"over_r²SCAN's_highest_eV": {"r²SCAN": -0.01, "HSE06": -0.07, "DD-PBE0": -0.1, "HISS": -0.19}, "imaginary_wavenumber_cm⁻¹": 100, "zero-point_change_eV": 0.05, "prefactor_THz": {"100 °C": 0.27, "250 °C": 0.34, "400 °C": 0.37}}, {"over_r²SCAN's_highest_eV": {"r²SCAN": -0.08, "HSE06": -0.14, "DD-PBE0": -0.18, "HISS": -0.22}, "imaginary_wavenumber_cm⁻¹": 39, "zero-point_change_eV": 0.05, "prefactor_THz": {"100 °C": 0.2, "250 °C": 0.23, "400 °C": 0.23}}], "rates": {"100 °C": {"prefactor_THz": 3.8, "log10_of_the_rate_per_second": {"r²SCAN": 0.9, "HSE06": 1.8, "DD-PBE0": 2.2, "HISS": 2.5, "HSE06, relaxed": 1.7}, "range_in_decades": 1.6, "H's_rate_over_D's": 1.1}, "250 °C": {"prefactor_THz": 3.8, "log10_of_the_rate_per_second": {"r²SCAN": 3.9, "HSE06": 4.6, "DD-PBE0": 4.9, "HISS": 5.3, "HSE06, relaxed": 4.6}, "range_in_decades": 1.3, "H's_rate_over_D's": 1.1}, "400 °C": {"prefactor_THz": 3.7, "log10_of_the_rate_per_second": {"r²SCAN": 5.6, "HSE06": 6.1, "DD-PBE0": 6.4, "HISS": 6.7, "HSE06, relaxed": 6.1}, "range_in_decades": 1.2, "H's_rate_over_D's": 1.1}}, "notes": ["Its rates, and H's over D's (in r²SCAN), count the other saddles given too, while the barrier and the prefactor beside them are those of r²SCAN's highest alone. A height over it is from single points at both saddles, as the search left them, with spin tested only at a narrow gap. Relaxed HSE06 takes HSE06's."]}, {"hop": "the proton moves to another O", "saddles_on_the_way": 1, "H_moves_Å": [3.14], "film's_change": {"furthest_move": "O by 1.31 Å", "move_over_0.5_Å": "2 O and 2 Ga", "bonds_broken": "3 Ga–O", "bonds_made": "1 Ga–O"}, "saddle": {"its_unstable_mode_moves_most": "H", "hydrogen": [{"nearest_O_Å": 1.201, "next_O_Å": 1.27, "between_those_O_Å": 2.46, "nearest_O's_metals": "Ga at 1.86 Å (4 O), Ga at 1.90 Å (4 O)", "Bader_charge_e": 0.6}], "atoms_within_3.5_Å_of_the_moving_H_xyz": "H 0.00 0.00 0.00; O 1.10 0.10 -0.47; O -1.19 -0.22 0.37; Ga 0.87 -1.59 -1.22; Ga 1.86 0.62 1.19; Ga -1.97 -0.09 -1.27; O 0.69 -0.11 2.39; O -0.74 -1.12 -2.20; O 0.97 -2.45 0.36; O 1.12 2.34 1.06; In -1.52 -0.65 2.41; O -1.71 1.68 -1.72; Ga -0.61 2.39 1.80; O 1.48 2.57 -1.83; O -2.02 1.41 2.47", "imaginary_wavenumber_cm⁻¹": 832}, "end": {"hydrogen_is": "a hydroxyl", "hydrogen": [{"nearest_O_Å": 1.019, "next_O_Å": 1.54, "between_those_O_Å": 2.56, "nearest_O's_metals": "Ga at 1.85 Å (4 O), In at 2.12 Å (6 O)", "Bader_charge_e": 0.63}]}, "end_over_the_start_eV": {"r²SCAN": -0.45, "HSE06": -0.56, "DD-PBE0": -0.61, "HISS": -0.74, "HSE06, relaxed": -0.56}, "barrier_eV": {"r²SCAN": 0.97, "HSE06": 0.94, "DD-PBE0": 0.94, "HISS": 0.92, "HSE06, relaxed": 0.94}, "barrier's_range_across_methods": {"eV": 0.06, "percent_of_their_mean": 6}, "zero-point_change_eV": -0.09, "rates": {"100 °C": {"prefactor_THz": 260.0, "log10_of_the_rate_per_second": {"r²SCAN": 1.3, "HSE06": 1.7, "DD-PBE0": 1.7, "HISS": 2.0, "HSE06, relaxed": 1.7}, "range_in_decades": 0.8, "H's_rate_over_D's": 4.5}, "250 °C": {"prefactor_THz": 93.0, "log10_of_the_rate_per_second": {"r²SCAN": 4.6, "HSE06": 4.9, "DD-PBE0": 4.9, "HISS": 5.1, "HSE06, relaxed": 4.9}, "range_in_decades": 0.5, "H's_rate_over_D's": 2.9}, "400 °C": {"prefactor_THz": 54.0, "log10_of_the_rate_per_second": {"r²SCAN": 6.5, "HSE06": 6.7, "DD-PBE0": 6.7, "HISS": 6.9, "HSE06, relaxed": 6.7}, "range_in_decades": 0.4, "H's_rate_over_D's": 2.3}}}, {"hop": "the proton moves to another O", "saddles_on_the_way": 6, "H_moves_Å": [3.32], "film's_change": {"furthest_move": "O by 1.80 Å", "move_over_0.5_Å": "3 O and 6 Ga", "bonds_broken": "1 In–O and 4 Ga–O", "bonds_made": "4 Ga–O"}, "saddle": {"its_unstable_mode_moves_most": "H", "hydrogen": [{"nearest_O_Å": 1.073, "next_O_Å": 1.47, "between_those_O_Å": 2.49, "nearest_O's_metals": "Ga at 1.99 Å (4 O), Ga at 2.00 Å (4 O), Ga at 2.06 Å (5 O)", "Bader_charge_e": 0.62}], "atoms_within_3.5_Å_of_the_moving_H_xyz": "H 0.00 0.00 0.00; O 0.97 -0.35 -0.28; O -1.19 0.87 -0.07; Ga 1.66 1.42 0.34; Ga 0.34 -0.84 -2.18; O 0.59 1.35 1.88; Ga -2.26 -0.57 -0.55; Ga -1.31 1.56 1.67; Ga 1.82 -1.96 0.53; O -1.36 -1.59 -1.85; O -2.25 -1.37 1.04; O 1.20 2.48 -1.08; O -0.54 0.86 -2.85; O 0.35 -2.98 0.94; Ga -0.40 2.54 -2.01; Ga 1.05 0.09 3.17; O 2.10 -1.20 2.32; O 1.37 -2.56 -1.86", "imaginary_wavenumber_cm⁻¹": 174}, "end": {"hydrogen_is": "a hydroxyl", "hydrogen": [{"nearest_O_Å": 0.987, "next_O_Å": 2.12, "between_those_O_Å": 3.07, "nearest_O's_metals": "Ga at 2.01 Å (4 O), Ga at 2.06 Å (4 O), Ga at 2.11 Å (5 O)", "Bader_charge_e": 0.62}]}, "end_over_the_start_eV": {"r²SCAN": 1.11, "HSE06": 1.11, "DD-PBE0": 1.11, "HISS": 1.13, "HSE06, relaxed": 1.1}, "barrier_eV": {"r²SCAN": 1.3, "HSE06": 1.29, "DD-PBE0": 1.29, "HISS": 1.26, "HSE06, relaxed": 1.28}, "barrier's_range_across_methods": {"eV": 0.03, "percent_of_their_mean": 3}, "zero-point_change_eV": -0.05, "other_saddles_that_slow_it": [{"over_r²SCAN's_highest_eV": {"r²SCAN": -0.08, "HSE06": -0.05, "DD-PBE0": -0.05, "HISS": -0.01}, "imaginary_wavenumber_cm⁻¹": 62, "zero-point_change_eV": -0.01, "prefactor_THz": {"100 °C": 42.0, "250 °C": 46.0, "400 °C": 47.0}}], "rates": {"100 °C": {"prefactor_THz": 67.0, "log10_of_the_rate_per_second": {"r²SCAN": -3.7, "HSE06": -3.7, "DD-PBE0": -3.7, "HISS": -3.6, "HSE06, relaxed": -3.6}, "range_in_decades": 0.2, "H's_rate_over_D's": 1.8}, "250 °C": {"prefactor_THz": 43.0, "log10_of_the_rate_per_second": {"r²SCAN": 1.1, "HSE06": 1.1, "DD-PBE0": 1.1, "HISS": 1.2, "HSE06, relaxed": 1.2}, "range_in_decades": 0.1, "H's_rate_over_D's": 1.5}, "400 °C": {"prefactor_THz": 33.0, "log10_of_the_rate_per_second": {"r²SCAN": 3.7, "HSE06": 3.7, "DD-PBE0": 3.7, "HISS": 3.9, "HSE06, relaxed": 3.8}, "range_in_decades": 0.1, "H's_rate_over_D's": 1.4}}, "notes": ["Its rates, and H's over D's (in r²SCAN), count the other saddle given too, while the barrier and the prefactor beside them are those of r²SCAN's highest alone. A height over it is from single points at both saddles, as the search left them, with spin tested only at a narrow gap. Relaxed HSE06 takes HSE06's."]}]}, {"charge": "−1", "start": {"hydrogen_is": "H on metal", "hydrogen": [{"nearest_O_Å": 2.445, "its_metals": "Ga at 1.57 Å (3 O)", "Bader_charge_e": -0.44}]}, "search": "42 relaxations at neighbouring places, 12 NEBs and 18 saddles", "ionising": "It can give electrons to the conduction band, as it becomes a hydroxyl. In r²SCAN the lowest such way found has its top 0.97 eV over the start. That is only an upper bound, and has no rate, since the band lies well over its true edge at this k-point.", "hops": "None with a converged saddle and its electrons trapped all the way was found within about 2.5 eV, which doesn't show that there is none."}], "note_on_the_runs": "A run of rough relaxations has up to four, with the time of all and the steps of the longest.", "run_times": ["rough r²SCAN relaxations of a search, in our DFT code, 17 runs (181 atoms): 199 to 1,176 s each on 4 vCPUs (AMD EPYC, Intel Xeon).", "rough r²SCAN bands, with their saddles and descents, in our DFT code, 32 runs (181 atoms): 122 to 5,936 s each on 8 vCPUs (AMD EPYC, Intel Xeon).", "rough r²SCAN bands, with their saddles and descents, in our DFT code, 33 runs (181 atoms): 374 to 3,637 s each on 4 vCPUs (AMD EPYC, Intel Xeon).", "r²SCAN saddle search and single point, in our DFT code, 4 runs (181 atoms): 222 to 584 s each on 8 vCPUs (AMD EPYC, Intel Xeon).", "single points in HSE06, DD-PBE0, HISS, with the search for lower states, in our DFT code, 6 runs (181 atoms): 42 to 73 s each on one H100.", "HSE06 saddle search and single point, in our DFT code, 3 runs (181 atoms): 30 to 63 s each on one H100.", "r²SCAN relaxation and single point, in our DFT code, 3 runs (181 atoms): 223 to 625 s each on 8 vCPUs (AMD EPYC, Intel Xeon).", "HSE06 relaxation and single point, in our DFT code, 3 runs (181 atoms): 22 to 38 s each on one H100.", "the whole cell's rough r²SCAN force constants, by finite differences, in our DFT code, 7 runs (181 atoms): 196 to 258 s each on one H100.", "single points in r²SCAN, HSE06, DD-PBE0, HISS, with the search for lower states, in our DFT code, 5 runs (181 atoms): 41 to 85 s each on one H100."]}